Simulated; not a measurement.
{"formula": "Cu2MgSiSe4", "space_group": "Pmn2_1", "property": "effective masses", "method": {"name": "r²SCAN without spin–orbit coupling or phonons, as the bare bands' conductivity masses, averaged over each edge's carriers at 300 K", "program": "The DFT code and BoltzTraP2 26.3.1", "known_error": "In our tests against HSE06 with spin–orbit coupling, r²SCAN's mean masses were 8% off for the electrons of 12 semiconductors and 13% off for the holes of nine, which were mostly too light."}, "notes": ["A carrier's mass is the harmonic mean over directions.", "The distance to the next band is the least at one k-point, among the states within 0.1 eV of the edge.", "The remaining notes are on the crystal's structure and ground state.", "r²SCAN puts Cu's and Ag's filled d levels too high, so such a compound's gap is typically 0.6 to 1.1 eV too narrow, and can close."], "values": {"electron_mass_mₑ": 0.19, "electron_masses_by_direction_mₑ": {"along c": 0.17, "along a": 0.18, "along b": 0.2}, "electron_density_of_states_mass_mₑ": 0.18, "effective_density_of_conduction_states_at_300_K_per_cm3": 1.9e+18, "conduction_bottom_at": "Γ", "distance_to_the_next_conduction_band_eV": 0.55, "hole_mass_mₑ": 0.91, "hole_masses_by_direction_mₑ": {"along a": 0.41, "along c": 2.0, "along b": 2.9}, "hole_density_of_states_mass_mₑ": 1.2, "effective_density_of_valence_states_at_300_K_per_cm3": 3.4e+19, "valence_top_at": "Γ", "distance_to_the_next_valence_band_eV": 0.11}, "structure": {"cell": {"a": 7.955, "b": 6.782, "c": 6.514}, "sites": [["Cu", "4b", 0.2475, 0.1769, 0], ["Mg", "2a", 0, 0.3461, 0.4891], ["Si", "2a", 0, 0.6764, 0.9915], ["Se", "2a", 0, 0.3532, 0.887], ["Se", "2a", 0, 0.6966, 0.3441], ["Se", "4b", 0.2315, 0.8408, 0.8679]], "relaxed_in": "r²SCAN", "starting_structure": "a measured one from the Crystallography Open Database"}, "ground_state": {"method": "r²SCAN", "program": "dft", "energy_above_hull_meV_per_atom": 14, "magnetic_order": "none"}, "run_times": {"this_property": ["r²SCAN single point with band energies, 6 runs (16 atoms, 36 k-points): from 13 s (bands at 36 k-points) to 1.9 min (bands at 320 k-points) on 16 vCPUs (AMD EPYC), summing to 6.1 min.", "BoltzTraP2, band interpolation and Boltzmann transport (16 atoms, 6 bands, 480 irreducible k-points): 12 s on 4 vCPUs (AMD EPYC).", "Together these used 98 vCPU-minutes."]}}